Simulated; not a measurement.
{"film": "amorphous In–Si oxide (In:Si = 14:1)", "atoms_in_a_cell": {"In": 56, "Si": 4, "O": 92}, "method": "Plane-wave PAW calculations in our DFT code, on periodic amorphous cells of 52 to 72 metal atoms, which a learned potential quenched and r²SCAN relaxed. The other methods are single points there, and the nuclei are at rest. DD-PBE0 has 1/ε∞ of exact exchange, and HISS is a double range-separated hybrid. DD-RSH-CAM has Thomas and Fermi's range here, counting any filled outer d shells, which isn't fitted to ε(q) as the published method's is. In the gaps that share is 0.252 and that range 1.27 Å⁻¹, while for ε∞ DD-PBE0's share is 1.11 over r²SCAN's ε∞ of the cell. The structures are from the one k-point (¼, ¼, ¼), and the levels and masses from a 2×2×2 mesh that includes Γ. Permittivities are by perturbation theory, with the field on a shifted 2×2×2 mesh in r²SCAN, and at that one k-point in DD-PBE0, which lowered a hybrid's ε∞ by 1% in a cell of InGaZnO₄. The middle of the smooth cutoff is at 540 eV, or 510 in the hybrids and 570 in TASK, and the ageing's trials were at 330.", "film's_making": "The film is modelled by 6 cubic and periodic cells of 152 atoms, with no surface and no hydrogen of their own. They're fully oxidised (In at +3, Si at +4), so no cation dopes them, and they have no carriers. A learned potential cooled each from a melt, at 30 K/ps from 1,900 to 700 K, at no pressure. Its cations began mixed at random, and cells so small can't show whether they would separate. 1 more of this film's cells was dropped for beginning to crystallise. r²SCAN relaxed the cells to zero pressure, though a cube keeps a shear stress, mostly of 1 to 2 GPa, and aged them: it put a vacancy (neutral, and +2) or a proton at each O, or a hydride beside each metal atom, relaxed, undid that and relaxed again, and kept forms that were over 0.04 eV lower with no O–O or metal–metal bond. A wider search can still find lower ones. A sputtered or ALD film isn't made so, and its structure may differ.", "definitions": "The gap is from the highest filled level to the lowest empty one. The former is a localised tail state, so it isn't a Tauc gap. An edge's zero is the electrostatic potential within 0.5 Å of the O nuclei, less the free atom's, as a mean. It depends on the PAW datasets, so only changes between films in one method mean anything. Those aren't band offsets, since the zero moves with O's neighbours, as a core level does. The mass is the mean of three at the conduction band's minimum, with no carriers. The ions' part is harmonic and at fixed strain, and one soft mode can raise it greatly, so a film's is its cells' median. A metal atom is bonded to each O within 2.65 Å for In and 2.15 Å for Si. The number of atoms that a state is spread over is the inverse of the sum of their shares' squares. Bragg strength is the mean of the three largest |⟨exp(ik·r)⟩|², and crystal-like atoms are counted by Steinhardt's q₆, each for the more ordered of the cations and the anions. A cell that passed 0.35 or 25% was dropped.", "known_errors": "The following tests are of the same methods in amorphous In–Ga–Zn oxides, and not in this film. In one cell of InGaZnO₄, Γ alone gave gaps within 0.05 eV (1.1%) of this mesh's in r²SCAN, TASK, HSE06, PBE0, DD-RSH-CAM and G₀W₀, and finer meshes raised r²SCAN's ε∞ by 0.4%. G₀W₀'s gap there, at Γ, was 21% wider from HSE06 than from r²SCAN. Before any ageing, eight cells of InGaZnO₄ that were three times as large had mean gaps at Γ 11 ± 4% narrower in r²SCAN and 7 ± 2% in HSE06 than eight of 168 atoms (with standard errors). So the gap isn't converged in size, probably since a larger cell holds a deeper tail state. In r²SCAN those cells were 1.3 ± 0.8% denser, and their mean bonds 0.1 to 0.2% longer. For ten cells drawn at random across the films, r²SCAN in VASP (at 600 eV, with its own PAW datasets) gave gaps at Γ 1.2 to 2.7% narrower than our DFT code's, and pressures of 0.8 to 1.1 GPa, which our DFT code's stiffnesses turn into 0.8 to 1.2% more volume. With harder datasets, at 750 eV and Γ alone, one of them had −0.6 GPa.", "lab_check": "Measured amorphous oxides with Sn, Si or Mg were compared with the nearest of our films, or with a mean of two. Films with W, Al, Hf or any other added cation weren't checked, nor were any masses, edges or permittivities. Four densities, of In–Si and In–Sn oxides, were 7.2% off in r²SCAN (root mean square), and their changes by 60% of the measured ones, which misses our bars of 5 and 50%. In–Si's three were 5 to 9% too high and In–Sn's 4% too low, but they were measured in different ways. With no bar set, ours were 16 and 21% denser than an ALD Sn–Zn oxide and SnO₂ from solution. The peaks of nine In–O, Sn–O and Zn–O bond lengths were 0.8% off (root mean square), within our bar of 2%. Against six measured gaps of oxides with Sn or Mg, HSE06's were 17 to 45% too narrow (31% on average), which misses our bar of 15%, r²SCAN's 63% and TASK's 36%, while DD-RSH-CAM's were on average 18% too wide. HISS's and DD-PBE0's were 12 and 15% off, either way (root mean squares). No method gave the changes from film to film better than guessing none, though the papers' ways of reading a gap differ by about as much as their films do. A measured gap is an extrapolated onset, which leaves out the tail states that set these.", "cell": 1, "structure_in_r²SCAN": {"cube's_side_Å": 12.5592, "positions_Å": ["In 8.957 6.517 9.930", "In 3.958 6.101 6.893", "In 5.463 5.219 1.985", "In 1.749 8.439 5.466", "In 1.931 9.844 1.614", "In 2.981 11.595 4.288", "In 0.309 9.004 10.870", "In 3.038 2.998 6.874", "In 8.497 4.162 0.399", "In 9.727 9.095 8.258", "In 0.515 4.481 5.028", "In 4.762 12.013 1.768", "In 9.758 12.181 4.175", "In 3.256 10.609 10.845", "In 0.879 0.634 2.440", "In 10.757 2.403 2.971", "In 11.251 9.864 1.600", "In 2.996 5.797 3.805", "In 9.767 5.160 6.831", "In 7.602 10.272 2.402", "In 11.345 6.450 0.345", "In 0.494 10.546 7.985", "In 12.321 3.245 7.909", "In 9.369 5.085 3.625", "In 2.914 4.281 10.073", "In 12.478 11.873 11.889", "In 0.504 0.683 5.781", "In 5.835 8.656 9.176", "In 5.962 6.269 11.422", "In 1.428 3.929 1.338", "In 3.550 2.315 3.385", "In 6.962 6.887 4.760", "In 5.521 0.716 5.613", "In 3.757 11.610 7.696", "In 4.640 8.701 4.014", "In 9.010 0.215 0.497", "In 7.727 11.816 8.981", "In 9.802 8.382 4.603", "In 6.372 3.792 4.969", "In 11.638 2.440 11.982", "In 5.527 1.919 8.885", "In 9.094 3.035 9.561", "In 8.258 7.325 1.177", "In 12.321 6.799 8.232", "In 6.481 4.776 8.278", "In 8.468 2.108 6.519", "In 5.939 2.652 11.821", "In 2.593 6.713 12.545", "In 9.198 9.755 11.838", "In 10.458 0.148 7.837", "In 5.316 8.889 0.567", "In 2.906 1.602 11.958", "In 7.299 10.347 6.117", "In 6.233 12.101 11.837", "In 7.279 1.817 2.541", "In 1.343 0.782 9.306", "Si 12.557 7.115 2.984", "Si 12.139 4.933 10.612", "Si 12.087 10.422 5.170", "Si 2.658 8.374 8.350", "O 9.688 3.266 11.538", "O 5.457 3.233 2.793", "O 7.635 1.961 0.390", "O 2.225 8.822 9.841", "O 6.619 6.594 9.365", "O 8.194 11.589 11.332", "O 9.307 0.836 2.563", "O 12.331 8.919 5.737", "O 8.184 8.245 3.177", "O 4.481 10.388 9.161", "O 11.796 0.797 3.963", "O 10.197 3.155 7.602", "O 11.218 4.101 4.109", "O 2.432 1.895 1.571", "O 6.289 4.440 0.177", "O 1.863 2.857 8.726", "O 5.350 8.316 11.131", "O 9.790 0.662 5.932", "O 0.866 11.168 4.707", "O 4.712 0.468 3.582", "O 11.049 7.137 3.526", "O 9.254 9.451 6.255", "O 11.343 10.082 11.891", "O 1.585 10.325 12.084", "O 8.143 6.098 11.811", "O 11.694 11.318 6.505", "O 7.132 1.762 4.660", "O 0.209 5.951 1.879", "O 2.049 0.945 4.281", "O 3.178 5.424 1.619", "O 8.892 3.349 2.407", "O 7.966 11.131 4.250", "O 10.983 6.098 10.658", "O 4.210 4.460 8.249", "O 4.151 7.755 8.209", "O 9.725 11.097 8.809", "O 12.279 4.557 12.210", "O 6.158 0.246 9.911", "O 4.929 6.610 3.515", "O 9.041 6.523 5.282", "O 12.223 1.125 7.970", "O 9.460 10.858 1.390", "O 2.719 9.493 3.832", "O 4.444 2.742 5.295", "O 1.764 12.263 7.390", "O 4.691 10.836 12.418", "O 12.036 5.172 6.848", "O 6.925 12.272 6.920", "O 3.035 0.084 10.363", "O 2.349 9.643 7.309", "O 0.781 1.218 11.421", "O 1.055 6.733 4.194", "O 5.980 5.574 6.248", "O 8.583 4.906 8.635", "O 7.191 5.272 3.453", "O 12.288 2.418 1.520", "O 6.902 12.185 1.469", "O 6.907 3.246 9.987", "O 6.112 6.950 0.968", "O 6.211 8.708 5.385", "O 4.287 2.642 10.498", "O 2.598 4.892 5.827", "O 11.722 3.498 9.932", "O 10.203 6.978 8.022", "O 0.925 2.726 6.152", "O 0.389 11.434 9.813", "O 5.430 9.951 2.498", "O 3.850 5.861 11.125", "O 0.290 8.626 2.355", "O 1.912 3.931 3.443", "O 0.806 5.504 9.701", "O 6.596 2.871 7.243", "O 4.227 1.138 7.449", "O 3.287 8.386 0.992", "O 8.544 3.966 5.495", "O 2.720 11.688 2.147", "O 0.633 7.341 12.071", "O 7.480 9.232 0.497", "O 4.443 11.350 5.748", "O 4.852 1.019 0.171", "O 12.045 8.858 8.856", "O 9.034 8.563 10.164", "O 10.191 8.193 0.673", "O 2.193 3.610 11.958", "O 10.770 0.561 12.089", "O 3.498 7.441 5.372", "O 8.759 1.171 8.634", "O 0.099 11.463 1.502", "O 1.721 7.240 7.604", "O 10.920 10.338 4.007", "O 7.286 9.785 8.242", "O 9.607 5.673 1.493"], "greatest_shear_stress_from_being_held_cubic_GPa": 2.2}, "network_in_r²SCAN": {"percent_of_atoms_by_their_number_of_bonds": {"In": {"4": 2, "5": 29, "6": 64, "7": 5}, "Si": {"4": 100}, "O": {"2": 2, "3": 30, "4": 66, "5": 1}}, "bonds'_quartiles_Å": {"In–O": [2.124, 2.176, 2.24], "Si–O": [1.622, 1.642, 1.65]}, "percent_of_linked_polyhedra_that_share": {"a corner": 68, "an edge": 31, "a face": 1}, "radius_of_a_cell's_widest_void_to_the_nuclei_Å": 2.5, "Bragg_strength": 0.21, "percent_of_crystal-like_atoms": 2, "mean_Bader_charges_e": {"In": 1.94, "Si": 3.3, "O": -1.33}}, "edge_states_in_HSE06": {"highest_filled": {"atoms_that_it_is_spread_over": 5, "percent_on": {"In": 5, "Si": 0, "O": 95}}, "lowest_empty": {"atoms_that_it_is_spread_over": 139, "percent_on": {"In": 47, "Si": 1, "O": 52}}}, "warnings_on_these_values": ["DD-PBE0's ε∞: coarse_field_mesh"], "values": {"gap, in eV": {"r²SCAN": 1.06, "TASK": 1.96, "HSE06": 2.05, "HISS": 3.02, "DD-PBE0": 2.76, "DD-RSH-CAM": 3.49}, "valence edge against a reference at the O atoms, in eV": {"r²SCAN": -10.33, "TASK": -10.87, "HSE06": -11.07, "HISS": -12.14, "DD-PBE0": -11.5, "DD-RSH-CAM": -12.26}, "conduction edge against a reference at the O atoms, in eV": {"r²SCAN": -9.27, "TASK": -8.9, "HSE06": -9.03, "HISS": -9.12, "DD-PBE0": -8.74, "DD-RSH-CAM": -8.77}, "electron's effective mass, in m₀": {"r²SCAN": 0.197, "TASK": 0.245, "HSE06": 0.218}, "optical permittivity ε∞": {"r²SCAN": 4.43, "DD-PBE0": 4.0}, "ions' part of the static permittivity": {"r²SCAN": 10.4}, "density, in g/cm³": {"r²SCAN": 6.72}, "mean In–O bond, in Å": {"r²SCAN": 2.195}, "mean Si–O bond, in Å": {"r²SCAN": 1.637}, "mean number of bonds of In": {"r²SCAN": 5.73}, "mean number of bonds of Si": {"r²SCAN": 4.0}, "mean number of bonds of O": {"r²SCAN": 3.66}}, "ageing_in_r²SCAN": {"trials": 711, "distinct_lower_forms_found,_summed_over_their_rounds": 3, "lower_forms_taken": 2, "each_cell's_fall_in_energy_eV": [0.85], "like_trials_afterwards_at_random_sites": 24, "falls_of_over_0.04_eV_in_those": []}, "note_on_the_runs": "A run of the ageing, or of its test, holds up to about 50 relaxations, of which only the longest gives the steps and atoms below. A figure in a warning there is one run's.", "run_times": ["anneals by molecular dynamics, and relaxations with a learned potential, and not DFT, 3 runs (152 atoms): 90 to 925 s each on one shared H100.", "r²SCAN relaxation of the atoms and the volume, in our DFT code, 3 runs (152 atoms): 41 to 49 s each on 16 vCPUs (AMD EPYC).", "rough r²SCAN relaxations that age the cell, in our DFT code, 238 runs (151 to 153 atoms): 97 to 1,253 s each on 8 vCPUs (AMD EPYC, Intel Xeon).", "r²SCAN relaxations of the ageing's lower forms, in our DFT code, 2 runs (152 atoms): 50 to 53 s each on 16 vCPUs (AMD EPYC).", "permittivities by perturbation theory, in r²SCAN and then DD-PBE0, in our DFT code (152 atoms): 74 s on one H100.", "single points in r²SCAN, TASK, HSE06, HISS, DD-PBE0, DD-RSH-CAM, with the search for lower states, in our DFT code (152 atoms): 4,990 s on 32 vCPUs (Intel Xeon).", "effective masses by perturbation theory, in r²SCAN, TASK and HSE06, in our DFT code (152 atoms): 235 s on 32 vCPUs (AMD EPYC).", "r²SCAN relaxations that test the cell's ageing, in our DFT code (152 atoms): 3,269 s on 16 vCPUs (Intel Xeon)."]}